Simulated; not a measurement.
{"formula": "Cr2Rh2C", "space_group": "R-3m", "property": "magnetic ground state among collinear orders", "method": {"name": "r²SCAN", "program": "dft", "known_error": "On metals of V to Ni other than oxides and halides in our tests, it told rightly whether a magnet has a net moment or is an antiferromagnet in 82 of 96, made strong magnets' net moments 14% too large on average, and gave moments to 13 of 22 that have no magnetic order. Its competing phases and elements may have used any of our builds. Put on one zero, their energies agreed within 0.13 meV per atom in nine of ten, but about one magnetic run in fifty ended in another state."}, "notes": ["The moments are spins alone, and a site's is that within a sphere whose radius is about 0.4 of its atom's shortest bond.", "r²SCAN puts the magnetic metals Cr, Fe and Co too low in energy beside many of their compounds, so one that has been made can seem unstable, most of all where that element is among its competing phases.", "Plain r²SCAN's moments in the antiferromagnetic metals that we tested were about right where the measured ones are large, but 1 to 2 μB too high where those are about 2 μB or less. Plain r²SCAN also gives moments, small or large, to many metals that have no magnetic order."], "caution": "Some of these results are doubtful; see the notes after them.", "structure": {"cell": {"a": 2.743, "c": 26.08}, "sites": [["Cr", "6c", 0, 0, 0.3776], ["Rh", "6c", 0, 0, 0.1223], ["C", "3a", 0, 0, 0]], "relaxed_in": "r²SCAN", "starting_structure": "a calculated one from the Materials Project"}, "values": {"magnetic_order": "antiferromagnetic", "kind_of_order_is_decided_in_this_method": true, "net_moment_μB_per_formula_unit": 0.0, "site_moments_μB": {"Cr": [1.02, -1.02], "Rh": [0.1, -0.1], "C": [0.08, -0.08]}, "list_of_orders": [{"order": "the ground state's order (spins opposed in 2/3 of the Cr–Cr pairs at 2.73 Å, 2/3 at 2.78 Å, none at 3.89 Å and all at 6.38 Å)", "energy_meV_per_magnetic_atom": -28}, {"order": "spins opposed in 2/3 of the Cr–Cr pairs at 2.73 Å, 2/3 at 2.78 Å, none at 3.89 Å and none at 6.38 Å (0.8 μB on Cr)", "energy_meV_per_magnetic_atom": -24}, {"order": "spins opposed in 2/3 of the Cr–Cr pairs at 2.73 Å, 1/3 at 2.78 Å, all at 3.89 Å and all at 6.38 Å", "energy_meV_per_magnetic_atom": -20}, {"order": "spins opposed in 2/3 of the Cr–Cr pairs at 2.73 Å, 1/3 at 2.78 Å, all at 3.89 Å and none at 6.38 Å (0.8 μB on Cr)", "energy_meV_per_magnetic_atom": -17.4}, {"order": "no moments", "energy_meV_per_magnetic_atom": 0}]}, "ground_state": {"method": "r²SCAN", "program": "dft", "energy_above_hull_meV_per_atom": 90}, "notes_on_the_results": {"notes": ["By their coarse meshes of k-points, the list's energies can be several meV off.", "Spins are opposed in 2/3 of the Cr–Cr pairs at 2.74 Å and in 2/3 at 2.80 Å.", "This is the lowest state found from 17 collinear starts. The list's distances and energies, per Cr, are from rougher runs with fewer k-points, on the structure relaxed from parallel spins. With the two compared states relaxed and with the full k-points, this state lies 38 meV per Cr below the state without moments. The list leaves out further states, from −7.5 up.", "In its magnetic order, a distortion strains the crystal by up to 0.6% and shifts atoms by up to 0.02 Å, which is averaged out in the structure that is given."]}}